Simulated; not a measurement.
{"formula": "Cu2HgSiTe3S", "space_group": "Cm", "property": "point defect", "of": {"defect": "Te on S's site"}, "method": {"name": "r²SCAN+rVV10 supercell at one k-point, searched from several starting structures in PBEsol, corrected for its size, and set against HSE06's band edges", "program": "VASP 6.6.1, with our DFT code for the band edges and the permittivity, and pydefect 0.10.1 for the correction"}, "notes": ["An electron that might trap itself beside it wasn't sought. Only the nearest neighbours are listed, so longer bonds may be left out.", "The remaining notes are on the crystal's structure and ground state.", "r²SCAN+rVV10 puts Cu's and Ag's filled d levels too high, so such a compound's gap is typically 0.6 to 1.1 eV too narrow, and can close."], "caution": "Some of these results are doubtful; see the notes after them.", "structure": {"cell": {"a": 8.411, "b": 8.466, "c": 7.002, "beta": 125.91}, "sites": [["Cu", "4b", 0, 0.2233, 0], ["Hg", "2a", 0.5018, 0, 0.4775], ["Si", "2a", 0.0093, 0, 0.455], ["Te", "2a", 0.6353, 0, 0.1895], ["Te", "4b", 0.1296, 0.2261, 0.7465], ["S", "2a", 0.0992, 0, 0.2227]], "relaxed_in": "r²SCAN+rVV10", "starting_structure": "a calculated one from the Open Quantum Materials Database"}, "values": {"host_band_gap_eV": 0.79, "stable_charges": [0], "transition_levels": [], "formation_energy_with_fermi_level_at_valence_band_top_eV": {"0": -0.17}, "formation_energy_with_fermi_level_in_mid_gap_eV": -0.17, "growth_for_these_energies": {"favours_the_defect": "most", "chemical_potentials_from_elements_at_0_K_eV": {"Te": -0.13, "S": -1.0}, "in_equilibrium_with": ["the phases into which the crystal would decompose, in its place", "solid Cu₄Si from our own calculations", "solid SiS₂ from the Materials Project", "solid Cu₅Si₂S₇ (structure by analogy)", "solid Cu₃SiTe₄ from Alexandria"]}}, "ground_state": {"method": "r²SCAN+rVV10", "program": "our DFT code", "energy_above_hull_meV_per_atom": 45, "magnetic_order": "none"}, "notes_on_the_results": {"notes": ["Its formation energy is below zero at every Fermi level, so either the crystal takes up this defect in bulk, or a competing phase that would limit it isn't listed.", "Charges from +2 to −2 were calculated, in a supercell of 48 atoms whose images lie 11.0 Å apart. There, at one mean-value k-point, away from Γ, VASP relaxed 15 defect structures with PBEsol, and then, with r²SCAN+rVV10, the best at each charge that the defect held. A relaxation stops, often at its first step in the second functional, once it is predicted to gain under 4 meV more in the first or 8 meV in the second, and that gain is counted. One that runs out of steps may have up to 50 meV left. The size correction (after Kumagai and Oba) uses a static permittivity of 12.1 to 16.6 by axis, from our DFT code's perturbation theory with r²SCAN. That functional gives this crystal a direct gap of only 0.38 eV, so the permittivity is a rough one, from a coarse k-mesh that avoids the points of high symmetry.", "Aligned by the mean electrostatic potential, HSE06's valence-band top lies 0.44 eV below r²SCAN+rVV10's, and its conduction-band bottom 0.13 eV above r²SCAN+rVV10's, whose gap is 0.22 eV with the supercell's settings. These values leave out spin–orbit coupling, which narrows the ground state's gap by 0.06 eV. Unless it is said below, a deep level stays put while those edges move, so its depth changes by that edge's shift.", "The defect is neutral at every Fermi level, with no level in the gap.", "At a charge of 0, it has 2 Cu at 2.52 Å, 1 Si at 2.52 Å and 1 Hg at 2.79 Å, where S had 1 Si at 2.16 Å, 2 Cu at 2.27 Å and 1 Hg at 2.75 Å.", "These energies put the crystal 45 meV per atom above its competing phases of other formulas, so it is taken as level with them, which narrows the chemical potentials' range or fixes them."], "on_the_method": {"known_error": "This sort of defect wasn't checked systematically, but donors' levels deeper than 0.1 eV were 0.4 eV from measured ones on average, and anion vacancies' 0.6 eV; formation energies were 0.5 eV off for Schottky and Frenkel pairs, nearly all in halides, and a like calculation of neutral oxygen vacancies was 0.8 eV off."}}, "run_times": {"this_property": ["Our DFT code, r²SCAN single point, 2 runs (8 atoms): 10 s (48 k-points) and 29 s (200 k-points) on 4 vCPUs (AMD EPYC).", "Our DFT code, r²SCAN single point with band energies (8 atoms, 120 k-points, bands at 172 k-points): 16 s on 16 vCPUs (AMD EPYC).", "Our DFT code, r²SCAN single point with band energies (8 atoms, 120 k-points, bands at 10 k-points): 18 s on 4 vCPUs (AMD EPYC).", "Our DFT code, HSE06 single point with band energies, 2 runs (8 atoms, 75 k-points): 2.0 min (bands at 2 k-points) and 2.6 min (bands at 5 k-points) on 16 vCPUs (AMD EPYC).", "Our DFT code, HSE06 single point (8 atoms, 75 k-points): 38 s on 16 vCPUs (AMD EPYC).", "Our DFT code, r²SCAN single point with band energies (8 atoms, 100 k-points, bands at 4 k-points): 21 s on 4 vCPUs (Intel Xeon Platinum 8488C).", "Our DFT code, r²SCAN DFPT permittivity and Born charges with their ground state (8 atoms, 45 k-points): 9.5 min on 4 vCPUs (Intel Xeon 6975P-C).", "Our DFT code, r²SCAN DFPT Γ-point phonons with their ground state (8 atoms, 45 k-points): 36 min on 4 vCPUs (AMD EPYC 9R45).", "pydefect, finite-size charge corrections, 12 runs: 2 to 3 s each on 4 vCPUs (AMD EPYC), summing to 32 s.", "Its runs, timed or not, include those on the perfect crystal, and any on an element, but not those behind its hull of competing phases."]}}